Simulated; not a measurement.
{"formula": "Mg2Ge", "space_group": "Fm-3m", "property": "barrier to an ion's migration", "of": {"ion": "Mg", "charge": 2, "mechanism": "vacancy", "path": "the easiest"}, "method": {"name": "r²SCAN in a supercell, on paths from nudged elastic bands in the learned potential PET-MAD", "program": "The DFT code, with UPET 0.3.1 and ASE 3.30 for the paths", "known_error": "For doubly charged ions in crystals without moments we have compared only four barriers with measurements, which plain r²SCAN missed by 0.1 to 0.3 eV, three of them too low."}, "notes": ["The barrier is the least energy, above the lowest form of one isolated vacancy, at which the hops that were found join into an endless path. The energy to make the vacancy, its binding to other defects, and zero-point motion are left out.", "The supercell has 48 atoms and repeats every 11.0 Å, with the crystal's lattice held. The vacancy is made by removing Mg²⁺, against a uniform background charge, so no polaron goes with it.", "The potential's own values, the neighbours at the saddle and the size corrections come from structures that the learned potential PET-MAD relaxed and DFT didn't. The potential was trained on r²SCAN, and has no notion of charge.", "Each energy has its own size correction, for the strain between the defect and its periodic copies, which the potential finds in a cell of 192 atoms. By a sum over point charges, the charge's interaction with its copies makes the barrier too high by about 0.6 eV divided by the static permittivity, which wasn't calculated.", "Fixed settings of the search for hops, unless a run says otherwise: BFGS relaxes the defect's forms to 0.015 eV/Å or for 150 steps, whichever comes first. A band starts with 5 to 9 images between its ends, and has springs of 1 eV/Å² and the improved tangent. FIRE moves it to 0.3 eV/Å or for 25 steps, and then, with its top image climbing and looser limits for the others, to 0.04 eV/Å or for 80 steps. A band that passes a resting place is split there. A top image that hasn't settled is then moved on its own, by BFGS. A hop is given up if its ends relax to other places, if over 0.12 eV/Å is left on its top image, or if an atom jumps over 2.2 Å between images. In a larger cell BFGS relaxes each form and saddle to 0.01 eV/Å or for 110 steps, with a saddle kept from moving along its band. Any band still running 120 minutes into the search is stopped, and so is any relaxation at 180 minutes.", "Fixed settings of DFT's correction of a hop: it takes up to 10 quasi-Newton steps, which start from the potential's force constants and move no atom over 0.2 Å. They end once the next is predicted to change the energy by under 0.02 eV, or 0.06 after the last that is allowed, and that change is added. A saddle whose first forces reach 0.15 eV/Å (rms) is also tested by a step off it, if any step is left."], "caution": "Some of these results are doubtful; see the notes after them.", "values": {"barrier_eV": 0.51, "path_crosses_the_crystal": "in all three directions", "hops_calculated_in_DFT": [{"between": "two Mg sites", "length_Å": 3.18, "direction": "along ⟨100⟩", "saddle_above_the_lowest_form_eV": 0.51}], "neighbours_of_the_moving_ion": {"at_the_limiting_saddle": "2 Ge at 2.51 Å and 8 Mg at 3.48 Å", "nearest_other_atom_there": "Ge at 3.88 Å", "nearest_Ge_there_had_they_not_moved": "2.25 Å", "nearest_Ge_when_it_is_on_its_lattice_site": "4 at 2.76 Å"}, "size_correction_in_the_barrier_eV": -0.05, "by_the_learned_potential_alone": {"barrier_eV": 0.46, "energies_along_the_limiting_hop_without_size_correction_eV": [0.0, 0.13, 0.38, 0.51, 0.41, 0.16, 0.0], "limiting_hop_bows_by_Å": 0.0}}, "structure": {"cell": {"a": 6.367}, "sites": [["Mg", "8c", 0.25, 0.25, 0.25], ["Ge", "4a", 0, 0, 0]], "relaxed_in": "r²SCAN", "starting_structure": "a measured one from the Crystallography Open Database"}, "ground_state": {"method": "r²SCAN", "program": "dft", "energy_above_hull_meV_per_atom": 0, "magnetic_order": "none"}, "notes_on_the_results": {"notes": ["For the vacancy and the saddle, DFT's energy is that of a structure which the potential relaxed and DFT didn't, since DFT's forces on it were already small.", "On the potential's vacancy and saddle, r²SCAN found forces of 0.02 eV/Å (rms), so small that the energy to be gained by relaxing was only estimated.", "In the supercell the potential has 0.51 eV for the saddle that limits its own easiest path, and on the same structures, with no atom moved, a second potential, PET-OMat, has 0.46 eV.", "The search follows a limited number of forms and hops, and can miss a lower path. Of 2 candidate hops, 1 was followed to a saddle.", "The remaining notes are on the crystal's structure and ground state.", "In r²SCAN, a gap as narrow as this crystal's is often half the real one, or less."]}, "run_times": {"this_property": ["The learned potential PET-MAD, relaxations and nudged elastic bands for a vacancy's hops (47 atoms, at least 1 path, minima and saddles relaxed again with 191 atoms): 35 s on 16 vCPUs (AMD EPYC).", "The learned potential PET-MAD, finite-difference Hessian to precondition DFT's steps, 2 runs (47 atoms): 28 to 29 s each on 4 vCPUs (Intel Xeon).", "r²SCAN single point, 2 runs (47 atoms, 2×2×2 k-mesh, charged cell): 32 to 41 s each on 4 vCPUs (AMD EPYC).", "Together these used 18 vCPU-minutes."]}}